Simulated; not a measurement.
{"formula": "CoPd12In3", "space_group": "P4/mmm", "property": "magnetic ground state among collinear orders", "method": {"name": "r²SCAN", "program": "dft", "known_error": "On metals of V to Ni other than oxides and halides in our tests, it told rightly whether a magnet has a net moment or is an antiferromagnet in 82 of 96, made strong magnets' net moments 14% too large on average, and gave moments to 13 of 22 that have no magnetic order. Its competing phases and elements may have used any of our builds. Put on one zero, their energies agreed within 0.13 meV per atom in nine of ten, but about one magnetic run in fifty ended in another state."}, "notes": ["The moments are spins alone, and a site's is that within a sphere whose radius is about 0.4 of its atom's shortest bond.", "r²SCAN puts the magnetic metals Cr, Fe and Co too low in energy beside many of their compounds, so one that has been made can seem unstable, most of all where that element is among its competing phases.", "Plain r²SCAN's moments in the antiferromagnetic metals that we tested were about right where the measured ones are large, but 1 to 2 μB too high where those are about 2 μB or less. Plain r²SCAN also gives moments, small or large, to many metals that have no magnetic order."], "caution": "Some of these results are doubtful; see the notes after them.", "structure": {"cell": {"a": 3.977, "c": 15.723}, "sites": [["Co", "1a", 0, 0, 0], ["Pd", "1c", 0.5, 0.5, 0], ["Pd", "1d", 0.5, 0.5, 0.5], ["Pd", "2h", 0.5, 0.5, 0.2434], ["Pd", "4i", 0, 0.5, 0.1163], ["Pd", "4i", 0, 0.5, 0.3716], ["In", "1b", 0, 0, 0.5], ["In", "2g", 0, 0, 0.2446]], "relaxed_in": "r²SCAN", "starting_structure": "a calculated one from the Alexandria database"}, "values": {"magnetic_order": "antiferromagnetic", "kind_of_order_is_decided_in_this_method": true, "net_moment_μB_per_formula_unit": 0.0, "site_moments_μB": {"Co": [2.32, -2.32]}, "list_of_orders": [{"order": "the ground state's order (spins opposed in all of the Co–Co pairs at 3.96 Å and none at 15.84 Å)", "energy_meV_per_magnetic_atom": -42}, {"order": "spins opposed in half of the Co–Co pairs at 3.96 Å and all at 15.84 Å", "energy_meV_per_magnetic_atom": -11.0}, {"order": "spins opposed in half of the Co–Co pairs at 3.96 Å and none at 15.84 Å", "energy_meV_per_magnetic_atom": -10.0}, {"order": "spins opposed in none of the Co–Co pairs at 3.96 Å and all at 15.84 Å", "energy_meV_per_magnetic_atom": -5.1}, {"order": "parallel spins", "energy_meV_per_magnetic_atom": 0}]}, "ground_state": {"method": "r²SCAN", "program": "dft", "energy_above_hull_meV_per_atom": 37}, "notes_on_the_results": {"notes": ["By their coarse meshes of k-points, the list's energies can be several meV off.", "Spins are opposed in all of the Co–Co pairs at 3.98 Å and in none at 5.62 Å. The spins form alternating (110) layers, 2.8 Å apart.", "This is the lowest state found from seven collinear starts. The list's distances and energies, per Co, are from rougher runs with fewer k-points, on the structure relaxed from parallel spins. With the two compared states relaxed and with the full k-points, this state lies 48 meV per Co below parallel spins. The list leaves out further states, from −3.2 up."]}}